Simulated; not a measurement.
{"formula": "TeO2", "space_group": "P4_12_12", "property": "relaxed structure and ground state", "method": {"name": "PBE", "program": "dft", "in_general": "The crystal is relaxed with density functional theory in a plane-wave PAW code, using PBE, a GGA functional, with spin. DFT starts from a learned potential's guess (PET-MAD or PET-OMat) where that lies near the starting structure, and from the starting structure too where the guess goes far. A few collinear magnetic orders are tried wherever a moment survives, and the relaxation keeps the starting symmetry unless such an order lowers it. All this is at 0 K, for perfectly ordered crystals, without zero-point energy, spin–orbit coupling, a Hubbard U or long-range dispersion forces."}, "values": {"volume_Å3_per_atom": 15.93, "density_g_per_cm3": 5.55, "formation_energy_eV_per_atom": -0.976, "band_gap_eV": 2.81, "least_direct_gap_eV": 2.89, "magnetic_order": "none"}, "structure": {"cell": {"a": 4.997, "c": 7.654}, "sites": [["Te", "4a", 0.0345, 0.0345, 0], ["O", "8b", 0.1461, 0.2553, 0.1899]], "relaxed_in": "PBE", "starting_structure": "a measured one from the Crystallography Open Database", "before_relaxation": {"space_group": "P4_12_12", "cell": {"a": 4.808, "c": 7.612}, "sites": [["Te", "4a", 0.0268, 0.0268, 0], ["O", "8b", 0.1386, 0.2576, 0.1862]]}}, "measured": ["Measured at an unlisted temperature: a = 4.808 Å and c = 7.612 Å (Journal of Physics C 21, 4611, 1988; COD 1530871). The relaxed volume is 8.6% larger. In the measured cell, the relaxed fractional coordinates put every atom within 0.06 Å of its measured place."], "notes_on_the_results": {"notes": ["Relaxed TeO₂: space group P4_12_12, 12 atoms in the primitive cell, 15.93 Å³ per atom, 5.55 g/cm³", "Neighbours: Te has 4 O (2 at 1.91 and 2 at 2.17 Å, the nearest two 104° apart). O has 2 Te at 1.91 and 2.17 Å (138° apart).", "Formation energy: −0.976 eV per atom, from trigonal Te (space group P3_121) and O₂ molecules.", "Magnetism: no moments survive from a start with parallel spins.", "Band gap (PBE): 2.81 eV, indirect, from a point near k = (0.25, 0, 0) to a point near k = (0.26, 0.26, 0). The least direct gap is 2.89 eV, at a point near k = (0.24, 0.24, 0). Here k is in the reciprocal axes of the conventional cell."]}, "run_times": {"this_calculation": ["PBE single point, 2 runs (12 atoms): 6 s (75 k-points, spin-polarised) and 6 s (192 k-points) on 4 vCPUs (AMD EPYC).", "PBE relaxation (12 atoms, 75 k-points, 8 steps): 7 s on 4 vCPUs (AMD EPYC).", "PBE single point with band energies, 3 runs (12 atoms, 75 k-points): from 6 s (bands at 13 k-points) to 9 s (bands at 60 k-points) on 4 vCPUs (AMD EPYC), summing to 23 s.", "Together these used 2.8 vCPU-minutes."]}}